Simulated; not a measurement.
{"formula": "C3H5N", "space_group": "Pnma", "property": "refractive index and optical absorption", "method": {"name": "r²SCAN+rVV10 by independent particles, moved to HSE06's gap, without excitons, local fields, phonons or spin–orbit coupling", "program": "dft", "known_error": "In our tests on three crystals of molecules or rare-gas atoms the refractive index was 6 to 9% too high, partly because their relaxed cells are denser than the measured ones."}, "notes": ["Local fields, which are strong in a molecule or a molecular ion, would lower the index most along its bonds, and can halve the birefringence.", "The onsets rest on HSE06's gap, which is too narrow in such crystals, and leave out excitons, which lower a real edge and so take back much of that error, or reverse it. In our two tests, that gap lay 0.3 and 0.4 eV above the measured edge of absorption.", "The remaining notes are on the crystal's structure and ground state.", "In a crystal of molecules, the gap in r²SCAN+rVV10 was typically 35 to 45% narrower than by G₀W₀ in our tests."], "values": {"refractive_index_at_long_wavelengths": 1.57, "electronic_permittivity": 2.46, "refractive_index_at_589_nm": 1.58, "refractive_index_at_589_nm_by_polarisation": {"along a": 1.51, "along b": 1.5, "along c": 1.73}, "birefringence_at_long_wavelengths": 0.22, "birefringence_at_589_nm": 0.232, "abbe_number": 58, "onset_of_direct_absorption_at_1_per_μm_eV": 8.0, "onset_above_band_gap_eV": 0.34, "onset_of_direct_absorption_at_10_per_μm_eV": 8.26, "direct_absorption_at_589_nm_per_μm": 0, "efficiency_of_an_ideal_solar_cell_0.5_μm_thick_by_direct_absorption_percent": 0.0}, "structure": {"cell": {"a": 7.252, "b": 6.33, "c": 7.159}, "sites": [["C", "4c", 0.1131, 0.25, 0.1514], ["C", "4c", 0.2239, 0.25, 0.8223], ["C", "4c", 0.2772, 0.25, 0.0173], ["H", "4c", 0.1642, 0.25, 0.2947], ["H", "8d", 0.0276, 0.11, 0.1318], ["H", "8d", 0.1365, 0.6108, 0.5403], ["N", "4c", 0.1806, 0.25, 0.667]], "relaxed_in": "r²SCAN+rVV10", "starting_structure": "a measured one from the Crystallography Open Database"}, "ground_state": {"method": "r²SCAN+rVV10", "program": "dft", "energy_above_hull_meV_per_atom": 175, "magnetic_order": "none"}, "notes_on_the_results": {"notes": ["Every transition is moved up by 1.12 eV, which makes the least direct gap 7.66 eV, as in HSE06. That is also its band gap.", "The transition across r²SCAN+rVV10's least direct gap, at Γ, is forbidden or nearly so: its Kane energy 2|p|²/m is under 0.01 eV. The first transition at that point whose mean Kane energy is 1 eV or more lies 0.41 eV higher.", "Direct absorption that is under 1 per μm, but can still matter in a thick piece, begins at the least direct gap of 7.66 eV.", "Some polarisation reaches 1 per μm at 7.95 eV, and at 8.29 eV all of them do, a spread of 0.34 eV. By axis, it is first reached at 8.29 eV along a, 8.19 eV along b and 7.95 eV along c.", "Up to 15 eV, the mean ε₂, smoothed by 0.1 eV, has peaks of 4.4 at 8.8 eV and 3.2 at 14.2 eV.", "The remaining notes are on the crystal's structure and ground state.", "Its volume ends 9% smaller than in the measured structure from which it began. The calculation leaves out thermal and zero-point expansion."]}, "run_times": {"this_property": ["HSE06 single point with band energies (36 atoms, 3×3×3 k-mesh, bands at 7 k-points): 15 s on 16 vCPUs (AMD EPYC).", "r²SCAN+rVV10 single point with independent-particle optics (36 atoms, 54 k-points, 137 bands, k·p interpolation between the k-points): 19 s on 16 vCPUs (AMD EPYC).", "r²SCAN+rVV10 single point with independent-particle optics (36 atoms, 54 k-points, 1 k-point for the optics, 65 empty bands): 11 s on 16 vCPUs (AMD EPYC).", "Together these used 12 vCPU-minutes."]}}